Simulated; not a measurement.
{"formula": "Ge2VO6", "space_group": "C2/c", "property": "refractive index and optical absorption", "method": {"name": "r²SCAN+U by independent particles, moved to HSE06's gap, without excitons, local fields, phonons or spin–orbit coupling", "program": "dft", "known_error": "We have no test on magnets, and in our tests on 54 other crystals with direct gaps over 1.2 eV, it missed the refractive index measured below the gap by 3% on average."}, "notes": ["The onsets share the error of HSE06's gap. In our tests on seven magnetic oxides of Ti or V, HSE06's gap was 0.9 to 2.2 eV wider than the measured one.", "Coordinates of k are in the reciprocal axes of the conventional cell.", "The remaining notes are on the crystal's structure and ground state.", "r²SCAN+U can choose the wrong magnetic order, or give one to a crystal that really has none.", "A U can give moments to a compound with one d electron that really has none, as it does the metal SrVO₃, and VO₂, whose ions really pair."], "caution": "Some of these results are doubtful; see the notes after them.", "structure": {"cell": {"a": 9.955, "b": 8.81, "c": 5.516, "beta": 110.53}, "sites": [["Ge", "8f", 0.2036, 0.088, 0.2658], ["V", "4e", 0, 0.3989, 0.25], ["O", "8f", 0.1067, 0.4307, 0.6153], ["O", "8f", 0.1327, 0.0221, 0.9511], ["O", "8f", 0.1455, 0.2762, 0.2422]], "relaxed_in": "r²SCAN+U (U = 1 eV on V)", "starting_structure": "a calculated one from the Alexandria database"}, "values": {"refractive_index_at_long_wavelengths": 1.91, "electronic_permittivity": 3.65, "refractive_index_at_589_nm": 1.97, "refractive_index_at_589_nm_by_polarisation": {"at 18° from c": 1.93, "along b": 1.96, "at 38° from a": 2.03}, "birefringence_at_long_wavelengths": 0.093, "birefringence_at_589_nm": 0.099, "abbe_number": 14, "onset_of_direct_absorption_at_1_per_μm_eV": 2.89, "onset_above_band_gap_eV": 0.07, "onset_of_direct_absorption_at_10_per_μm_eV": 3.3, "direct_absorption_at_589_nm_per_μm": 0, "efficiency_of_an_ideal_solar_cell_0.5_μm_thick_by_direct_absorption_percent": 4.9}, "ground_state": {"method": "r²SCAN+U", "program": "dft", "energy_above_hull_meV_per_atom": 97, "magnetic_order": "ferromagnetic"}, "notes_on_the_results": {"notes": ["Every transition is moved up by 1.69 eV, which makes the least direct gap 2.89 eV, as in HSE06. The band gap in HSE06 is 2.82 eV, and without phonons nothing is absorbed between the two.", "The transition across r²SCAN+U's least direct gap, at the zone-boundary point k = (1, 0, 0), is weak: its Kane energy 2|p|²/m is 0.10 eV, as a mean over polarisations. That is summed over the 2 transitions within about 0.03 eV of the lowest. No transition at that point up to 3.0 eV higher has a mean Kane energy of 1 eV.", "Some polarisation reaches 1 per μm at 2.89 eV, and at 3.07 eV all of them do, a spread of 0.19 eV. The first polarisation lies along b and the last at 3° from a, 90° apart.", "Up to 10 eV, the mean ε₂, smoothed, has peaks of 1.1 at 3.3 eV, 2.0 at 5.1 eV, 2.9 at 5.7 eV and 3.9 at 8.2 eV.", "Sunlight (AM1.5G) offers 2.9 mA/cm² above the band gap of 2.82 eV, of which a film 500 nm thick on a mirror, with no reflection at its front, absorbs 2.1 by direct transitions. With only the radiative loss of a perfect absorber with that gap, a film's efficiency would be 4.9%. That is as uncertain as the absorption near the edge.", "The shift exceeds the gap that it corrects, so the strength of the absorption near the edge is uncertain. Where that absorption is strong, the index is uncertain too, even at long wavelengths. In a magnet one shift for all transitions is crude, and those within an ion's own shell, which colour many such crystals, are missing.", "The remaining notes are on the crystal's structure and ground state.", "The crystal lies 97 meV per atom above another structure of this formula, one from our own calculations in space group P4_2/mnm."]}, "run_times": {"this_property": ["HSE06 single point with band energies (18 atoms, 36 k-points, bands at 5 k-points, spin-polarised): 62 s on 16 vCPUs (AMD EPYC).", "r²SCAN+U single point with independent-particle optics, 2 runs (18 atoms, 240 k-points, spin-polarised): 32 s (1 k-point for the optics, 33 empty bands) and 13 min (61 empty bands) on 16 vCPUs (AMD EPYC).", "Together these used 3.9 vCPU-hours."]}}